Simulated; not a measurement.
{"material": "amorphous Sb₂₈Ge₂₃P₁₄Te₃₅", "nominal_atomic_percent": {"Ge": 23.0, "P": 14.0, "Sb": 28.0, "Te": 35.0}, "how_its_cells_were_made": "A learned potential (a NEP) cooled 6 melts of about 100 atoms (starting temperature 1200 K) at 0.7 K/ps, under 0.3 GPa, and another, PET-MAD, annealed them. VASP, in r²SCAN+rVV10 without spin, then relaxed each glass's atoms and volume at 0 K. The melts were cooled under a load, which was chosen to bring six trial glasses near their measured densities. So fast a quench leaves more disorder than a real glass has, and the composition may really crystallise or unmix.", "cell": "Number 2 of 6. One cell's values scatter about the glass's.", "atoms_in_the_cell": {"Ge": 23, "P": 14, "Sb": 28, "Te": 35}, "structure": {"method": "A learned potential's quench, last relaxed in r²SCAN+rVV10 by our DFT code.", "cubic_cell_side_angstrom": 14.438, "positions_angstrom": {"Ge": [[3.79, 7.56, 4.98], [10.42, 4.36, 8.92], [6.38, 13.14, 3.35], [0.67, 14.42, 5.98], [8.91, 7.82, 1.62], [11.57, 14.36, 5.24], [4.96, 13.5, 5.41], [3.87, 1.72, 10.03], [2.04, 4.58, 9.5], [6.57, 10.12, 6.31], [9.69, 11.78, 4.79], [8.9, 6.76, 11.56], [3.98, 1.29, 12.47], [12.68, 2.75, 0.11], [7.93, 7.23, 4.09], [7.87, 9.58, 0.0], [2.23, 2.8, 13.27], [9.86, 11.68, 11.8], [2.32, 8.27, 11.18], [13.26, 14.26, 2.08], [11.1, 13.31, 1.16], [12.73, 7.91, 2.05], [6.43, 7.16, 11.31]], "P": [[12.25, 4.89, 3.46], [12.19, 2.22, 5.21], [5.6, 7.48, 9.06], [10.12, 13.74, 3.42], [11.11, 6.16, 2.0], [13.54, 13.43, 4.3], [5.75, 9.65, 8.76], [4.44, 4.08, 9.85], [7.2, 6.95, 7.62], [13.63, 2.2, 2.21], [11.67, 2.77, 3.09], [14.35, 2.06, 4.93], [6.24, 7.76, 5.78], [11.21, 3.42, 10.93]], "Sb": [[11.83, 5.29, 14.0], [14.27, 1.89, 12.56], [6.01, 4.36, 7.71], [13.66, 11.89, 9.8], [5.74, 4.93, 2.43], [3.03, 12.59, 8.14], [13.11, 10.88, 4.57], [8.1, 0.76, 2.99], [0.94, 4.23, 5.88], [5.71, 9.25, 12.81], [2.58, 12.43, 2.46], [10.65, 6.96, 9.6], [10.83, 4.98, 5.65], [14.24, 8.01, 7.8], [11.55, 0.59, 11.61], [3.89, 10.7, 10.17], [3.24, 13.19, 12.75], [9.36, 4.38, 12.69], [5.75, 12.59, 11.41], [13.56, 4.34, 11.21], [5.21, 2.1, 1.81], [9.13, 8.76, 7.89], [5.24, 4.89, 12.16], [10.57, 13.95, 7.9], [8.16, 1.4, 5.81], [4.18, 7.57, 0.25], [14.02, 7.87, 14.06], [2.28, 5.41, 12.43]], "Te": [[7.97, 13.06, 6.58], [5.01, 12.86, 1.08], [8.06, 3.05, 9.07], [2.38, 6.82, 7.94], [1.64, 13.86, 10.47], [2.18, 2.47, 7.8], [2.46, 2.61, 1.4], [0.7, 13.29, 0.54], [0.72, 10.94, 7.38], [4.1, 10.92, 5.66], [7.55, 5.88, 0.3], [11.26, 11.25, 8.27], [5.43, 1.89, 6.19], [10.38, 7.75, 5.21], [11.57, 10.27, 2.17], [6.28, 1.67, 13.66], [2.08, 9.4, 13.73], [3.35, 5.02, 4.15], [8.34, 12.13, 14.01], [10.45, 1.27, 14.33], [13.0, 5.01, 7.55], [5.62, 14.38, 9.18], [13.29, 0.2, 8.9], [14.07, 8.36, 10.68], [7.63, 10.82, 3.42], [12.39, 12.34, 12.63], [2.78, 0.23, 4.15], [14.25, 7.43, 4.14], [10.01, 8.57, 13.14], [7.82, 10.26, 10.07], [1.09, 9.85, 3.5], [1.03, 5.72, 0.62], [7.92, 4.55, 4.24], [4.59, 8.9, 2.65], [9.03, 14.11, 10.71]]}}, "density": {"method": "The volume that VASP's r²SCAN+rVV10 gave after the learned potential's quench.", "known_error": "It was about 4% under the measured density in 32 chalcogenide glasses and films.", "g_per_cm3": 5.51}, "thermal_conductivity": {"method": "Calculated by the harmonic theory of Allen and Feldman, in r²SCAN+rVV10 without spin, by our plane-wave PAW DFT code. That relaxed the cell's atoms again at its volume, to 0.003 eV/Å, and found its force constants by perturbation theory, at 300 eV and Γ. They were interpolated to 4×4×4 wavevectors. The long-ranged forces of the Born charges are left out in this cell, where the filled and empty levels at that k-point, which may be a defect's, lie within 0.5 eV, and the levels there are smeared by 0.05 eV. A mode's diffusivity sums its couplings to the others by the heat flux, and we gave that sum's delta function a Gaussian's standard deviation of 0.35 meV, which is four spacings of the lower half of the modes. The modes have Bose–Einstein statistics, and the structure is frozen at every temperature. Anharmonicity, the long free paths of sound waves, any electrons' heat and a film's interfaces are left out.", "known_error": "It usually reads low, and it failed its check on changes. For about 35 chalcogenide glasses and films at room temperature, it gave a median of about 0.75 of the measured value, and 0.6 to 1.15 for eight in ten. Most bulk selenides read about 0.7, as did Ge₂Sb₂Te₅, the best-measured film, while one laboratory's films and two Te-rich glasses mostly read high. It followed the changes among bulk Ge–Ga–Se glasses, but among like tellurides it did worse than assuming none. Other temperatures are unchecked, and many such glasses soften or crystallise below 600 K.", "at_300_k_w_per_m_k": 0.17, "along_x_y_and_z_at_300_k_w_per_m_k": [0.175, 0.16, 0.176], "by_temperature_w_per_m_k": {"100 K": 0.157, "150 K": 0.165, "200 K": 0.168, "250 K": 0.169, "300 K": 0.17, "400 K": 0.171, "500 K": 0.171, "600 K": 0.172}}, "run_times": ["r²SCAN+rVV10 relaxation, perturbation theory and Allen–Feldman sums in our DFT code (100 atoms): 868 s on 16 vCPUs (AMD EPYC)."]}